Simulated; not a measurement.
{"formula": "Mn12Zn4CN3", "space_group": "P4/mmm", "property": "Bader charges", "method": {"name": "r²SCAN, with Bader's analysis of the density", "program": "our DFT code", "known_error": "In our tests on over 100 crystals, our DFT code's and VASP's mean charges of an element differed by 0.01 e in the median, and by about 0.3 e at most, in perchlorates, where our DFT code's match a calculation with all the electrons."}, "notes": ["Sites are numbered by element in the order of the structure's list, and are given only where an element's atoms differ by 0.05 e or more.", "A Bader charge is not an oxidation state: in a salt it's usually smaller, and in an alloy it also counts how the atoms share the space.", "Our own script averages the atoms' charges, and gives any maximum of the density on a bond between two like atoms of a non-metal or metalloid to those atoms.", "Electrons between the atoms, as in an electride, count as an atom's unless the density has a maximum there.", "The remaining notes are on the crystal's structure and ground state.", "r²SCAN can give a metal moments that are too large, or that the real one lacks, and can choose the wrong order.", "r²SCAN's large moments on Mn made several metals' volumes over 5% too large in our tests."], "caution": "The crystal's structure or ground state is in some doubt; see the notes after the results.", "structure": {"cell": {"a": 3.982, "c": 15.638}, "sites": [["Mn", "2e", 0, 0.5, 0.5], ["Mn", "2f", 0, 0.5, 0], ["Mn", "2g", 0, 0, 0.1256], ["Mn", "2g", 0, 0, 0.3749], ["Mn", "4i", 0, 0.5, 0.2466], ["Zn", "2h", 0.5, 0.5, 0.1194], ["Zn", "2h", 0.5, 0.5, 0.3748], ["C", "1a", 0, 0, 0], ["N", "1b", 0, 0, 0.5], ["N", "2g", 0, 0, 0.2485]], "relaxed_in": "r²SCAN", "starting_structure": "a calculated one from the Materials Project"}, "values": {"mean_charges_e": {"Mn": 0.72, "Zn": -0.46, "C": -1.68, "N": -1.69}, "charges_of_unlike_sites_e": {"Mn1": 0.72, "Mn2": 0.7, "Mn3": 0.67, "Mn4": 0.73, "Mn5": 0.74}, "mean_basin_volumes_Å3": {"Mn": 11.8, "Zn": 16.7, "C": 10.3, "N": 9.7}}, "ground_state": {"method": "r²SCAN", "program": "our DFT code", "energy_above_hull_meV_per_atom": 0, "magnetic_order": "ferrimagnetic", "kind_of_order_is_decided_in_this_method": false}, "notes_on_the_results": {"notes": ["The remaining notes are on the crystal's structure and ground state.", "The magnetic order is undecided, since the lowest states are too close to rank with confidence."]}, "run_times": {"this_property": ["Our DFT code, r²SCAN single point with Bader charges (20 atoms, 400 k-points, spin-polarised): 59 s on 16 vCPUs (AMD EPYC)."]}}